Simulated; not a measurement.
{"series": "O on N in InN", "what_changes": "the dopant's concentration, and with it the shape of its ordered array", "about": "These values are gathered from the members' own records, and the series may have further members that aren't given here. A pair of members is compared in the methods that have both. The methods disagree on it if two put it in opposite orders, each by more than any stated margin, and it's otherwise too close to tell if one is within that margin. Signs are counted likewise. A percentage is null where the mean size is within the margin. Agreement between methods doesn't show that they're right.", "quantities": [{"quantity": "free electrons for each dopant, with holes negative", "methods_and_checks": ["Plane-wave PAW calculations in VASP 6.6.1 (our patched build) of ordered supercells with the undoped lattice, on r²SCAN's structures (with rVV10 in a layered host), with no spin–orbit coupling. Our own script unfolds their bands onto the host's."], "members": [{"member": "1.39% of the N sites (4.5×10²⁰ cm⁻³)", "note": "In r²SCAN a band edge isn't well defined.", "r²SCAN": 1.0, "TASK": 1.0, "LAK": 1.0}, {"member": "2.78% of the N sites (8.9×10²⁰ cm⁻³)", "note": "In r²SCAN a band edge isn't well defined.", "HSE06": 1.0, "r²SCAN": 1.0, "TASK": 1.0, "LAK": 1.0}, {"member": "6.25% of the N sites (2.0×10²¹ cm⁻³)", "note": "In r²SCAN a band edge isn't well defined.", "HSE06": 1.0, "r²SCAN": 1.0, "TASK": 1.0, "LAK": 1.0}], "agreement": {"margin": 0.15, "all methods": {"on_each_member's_sign": {"agree": 3, "disagree": 0}, "on_each_pair's_order": {"agree": 0, "disagree": 0, "too_close_to_tell": 3}}, "TASK against r²SCAN": {"on_each_member's_sign": {"agree": 3, "disagree": 0}, "on_each_pair's_order": {"agree": 0, "disagree": 0, "too_close_to_tell": 3}, "mean_difference": 0.0, "mean_absolute_difference_as_percent_of_the_mean_size": 0.0, "mean_absolute_difference_in_changes_between_members_as_percent_of_their_mean_size": null}, "LAK against r²SCAN": {"on_each_member's_sign": {"agree": 3, "disagree": 0}, "on_each_pair's_order": {"agree": 0, "disagree": 0, "too_close_to_tell": 3}, "mean_difference": 0.0, "mean_absolute_difference_as_percent_of_the_mean_size": 0.0, "mean_absolute_difference_in_changes_between_members_as_percent_of_their_mean_size": null}, "HSE06 against r²SCAN": {"on_each_member's_sign": {"agree": 2, "disagree": 0}, "on_each_pair's_order": {"agree": 0, "disagree": 0, "too_close_to_tell": 1}, "mean_difference": 0.0, "mean_absolute_difference_as_percent_of_the_mean_size": 0.0, "mean_absolute_difference_in_changes_between_members_as_percent_of_their_mean_size": null}}}, {"quantity": "the change in the gap between the host's band edges, at the undoped lattice, in eV", "methods_and_checks": ["Plane-wave PAW calculations in VASP 6.6.1 (our patched build) of ordered supercells with the undoped lattice, on r²SCAN's structures (with rVV10 in a layered host), with no spin–orbit coupling. Our own script unfolds their bands onto the host's. None of these functionals has the carriers' dynamical screening, which narrows a real doped crystal's gap, and only the hybrid has part of their exchange. The gap's narrowing by carriers missed our check: for Si in β-Ga₂O₃ and Zn in GaAs, HSE06 gave only about 12% of that inferred from measurements, and the meta-GGAs about 5%. For 11 isovalent dopants in tetrahedral hosts and In₂O₃, HSE06's change of gap, with the lattice free, always had the measured sign, and a median error of 0.02 eV, or 18% (15 to 34% in the meta-GGAs). It missed our check on the differences between one host's dopants. The array's shape matters. For 147 dopants in two shapes of cell, scaled to one concentration, r²SCAN's change of gap differed by a median of 0.012 eV (28% of it), and for one in ten by over 0.04 eV, or more than its own size. The edges are the host's own, at Γ and at Γ, and each is the mean of any states that the dopant splits, at one k-point of the cell. Its own states, a split-off one or another valley may lie further into the gap."], "members": [{"member": "1.39% of the N sites (4.5×10²⁰ cm⁻³)", "note": "In r²SCAN a band edge isn't well defined.", "TASK": -0.037, "LAK": -0.031}, {"member": "2.78% of the N sites (8.9×10²⁰ cm⁻³)", "note": "In r²SCAN a band edge isn't well defined.", "HSE06": -0.129, "TASK": -0.083, "LAK": -0.071}, {"member": "6.25% of the N sites (2.0×10²¹ cm⁻³)", "note": "In r²SCAN a band edge isn't well defined.", "HSE06": -0.31, "TASK": -0.22, "LAK": -0.189}], "agreement": {"margin": 0.01, "all methods": {"on_each_member's_sign": {"agree": 3, "disagree": 0}, "on_each_pair's_order": {"agree": 3, "disagree": 0}}, "LAK against TASK": {"on_each_member's_sign": {"agree": 3, "disagree": 0}, "on_each_pair's_order": {"agree": 3, "disagree": 0}, "mean_difference": 0.0163, "mean_absolute_difference_as_percent_of_the_mean_size": 14.4, "mean_absolute_difference_in_changes_between_members_as_percent_of_their_mean_size": 13.7}, "HSE06 against TASK": {"on_each_member's_sign": {"agree": 2, "disagree": 0}, "on_each_pair's_order": {"agree": 1, "disagree": 0}, "mean_difference": -0.068, "mean_absolute_difference_as_percent_of_the_mean_size": 44.9, "mean_absolute_difference_in_changes_between_members_as_percent_of_their_mean_size": 32.1}}}, {"quantity": "the Fermi level's depth into the conduction band, in eV", "methods_and_checks": ["Plane-wave PAW calculations in VASP 6.6.1 (our patched build) of ordered supercells with the undoped lattice, on r²SCAN's structures (with rVV10 in a layered host), with no spin–orbit coupling. Our own script unfolds their bands onto the host's. The rise of the absorption edge, or of the Fermi level over the valence edge, missed our check: for 10 donors in oxides and GaN, HSE06's was always above the measured one, by a median of 0.24 eV, or 82%, and the meta-GGAs' by 0.23 to 0.29 eV. It had the right order in 39 of the 41 pairs of one lab's samples that differ by over 0.05 eV. Between two shapes of cell, for 120 donors and acceptors in r²SCAN, the dopant's effect on the Fermi level differed by a median of 0.006 eV (2% of its depth), and for one in ten by over 0.04 eV (9%). Its effect on the mass differed by under 4% of the mass for nine in ten."], "members": [{"member": "1.39% of the N sites (4.5×10²⁰ cm⁻³)", "note": "In r²SCAN a band edge isn't well defined.", "TASK": 1.172, "LAK": 1.175}, {"member": "2.78% of the N sites (8.9×10²⁰ cm⁻³)", "note": "In r²SCAN a band edge isn't well defined.", "HSE06": 1.582, "TASK": 1.529, "LAK": 1.51}, {"member": "6.25% of the N sites (2.0×10²¹ cm⁻³)", "note": "In r²SCAN a band edge isn't well defined.", "HSE06": 2.127, "TASK": 2.041, "LAK": 1.986}], "agreement": {"margin": 0.03, "all methods": {"on_each_member's_sign": {"agree": 3, "disagree": 0}, "on_each_pair's_order": {"agree": 3, "disagree": 0}}, "LAK against TASK": {"on_each_member's_sign": {"agree": 3, "disagree": 0}, "on_each_pair's_order": {"agree": 3, "disagree": 0}, "mean_difference": -0.0237, "mean_absolute_difference_as_percent_of_the_mean_size": 1.6, "mean_absolute_difference_in_changes_between_members_as_percent_of_their_mean_size": 6.7}, "HSE06 against TASK": {"on_each_member's_sign": {"agree": 2, "disagree": 0}, "on_each_pair's_order": {"agree": 1, "disagree": 0}, "mean_difference": 0.0695, "mean_absolute_difference_as_percent_of_the_mean_size": 3.9, "mean_absolute_difference_in_changes_between_members_as_percent_of_their_mean_size": 6.4}}}, {"quantity": "the electrons' optical mass, in free electron masses", "methods_and_checks": ["Plane-wave PAW calculations in VASP 6.6.1 (our patched build) of ordered supercells with the undoped lattice, on r²SCAN's structures (with rVV10 in a layered host), with no spin–orbit coupling. Our own script unfolds their bands onto the host's. The masses missed our check against measured plasma energies: for 10 pairs of host and dopant, HSE06's median error was 32%, and the meta-GGAs' 19 to 34%. In HSE06, Mo in In₂O₃ got no mass, and counts as a miss. P in Ge was within 1%, Sn in In₂O₃ about 10% too light, C in GaAs 45% too heavy, and Nb in SrTiO₃ 65% too light. Two labs' masses for Al in ZnO themselves differ by a factor of 1.8. Between two shapes of cell, for 120 donors and acceptors in r²SCAN, the dopant's effect on the Fermi level differed by a median of 0.006 eV (2% of its depth), and for one in ten by over 0.04 eV (9%). Its effect on the mass differed by under 4% of the mass for nine in ten."], "members": [{"member": "1.39% of the N sites (4.5×10²⁰ cm⁻³)", "note": "In r²SCAN a band edge isn't well defined.", "r²SCAN": 0.336, "TASK": 0.309, "LAK": 0.327}, {"member": "2.78% of the N sites (8.9×10²⁰ cm⁻³)", "note": "In r²SCAN a band edge isn't well defined.", "HSE06": 0.382, "r²SCAN": 0.43, "TASK": 0.393, "LAK": 0.417}, {"member": "6.25% of the N sites (2.0×10²¹ cm⁻³)", "note": "In r²SCAN a band edge isn't well defined.", "HSE06": 0.51, "r²SCAN": 0.575, "TASK": 0.524, "LAK": 0.555}], "agreement": {"margin": 0.04, "all methods": {"on_each_member's_sign": {"agree": 3, "disagree": 0}, "on_each_pair's_order": {"agree": 3, "disagree": 0}}, "TASK against r²SCAN": {"on_each_member's_sign": {"agree": 3, "disagree": 0}, "on_each_pair's_order": {"agree": 3, "disagree": 0}, "mean_difference": -0.0383, "mean_absolute_difference_as_percent_of_the_mean_size": 8.6, "mean_absolute_difference_in_changes_between_members_as_percent_of_their_mean_size": 10.0}, "LAK against r²SCAN": {"on_each_member's_sign": {"agree": 3, "disagree": 0}, "on_each_pair's_order": {"agree": 3, "disagree": 0}, "mean_difference": -0.014, "mean_absolute_difference_as_percent_of_the_mean_size": 3.1, "mean_absolute_difference_in_changes_between_members_as_percent_of_their_mean_size": 4.6}, "HSE06 against r²SCAN": {"on_each_member's_sign": {"agree": 2, "disagree": 0}, "on_each_pair's_order": {"agree": 1, "disagree": 0}, "mean_difference": -0.0565, "mean_absolute_difference_as_percent_of_the_mean_size": 11.2, "mean_absolute_difference_in_changes_between_members_as_percent_of_their_mean_size": 11.7}}}, {"quantity": "the electrons' optical mass over that of the undoped host's rigid bands with as many, less one, in %", "methods_and_checks": ["Plane-wave PAW calculations in VASP 6.6.1 (our patched build) of ordered supercells with the undoped lattice, on r²SCAN's structures (with rVV10 in a layered host), with no spin–orbit coupling. Our own script unfolds their bands onto the host's. Between two shapes of cell, for 120 donors and acceptors in r²SCAN, the dopant's effect on the Fermi level differed by a median of 0.006 eV (2% of its depth), and for one in ten by over 0.04 eV (9%). Its effect on the mass differed by under 4% of the mass for nine in ten."], "members": [{"member": "1.39% of the N sites (4.5×10²⁰ cm⁻³)", "note": "In r²SCAN a band edge isn't well defined.", "r²SCAN": 1.0, "TASK": 1.0, "LAK": 1.0}, {"member": "2.78% of the N sites (8.9×10²⁰ cm⁻³)", "note": "In r²SCAN a band edge isn't well defined.", "HSE06": 0.0, "r²SCAN": 1.0, "TASK": 1.0, "LAK": 1.0}, {"member": "6.25% of the N sites (2.0×10²¹ cm⁻³)", "note": "In r²SCAN a band edge isn't well defined.", "HSE06": -2.0, "r²SCAN": 0.0, "TASK": 0.0, "LAK": 0.0}], "agreement": {"margin": 8.0, "all methods": {"on_each_member's_sign": {"agree": 0, "disagree": 0, "too_close_to_tell": 3}, "on_each_pair's_order": {"agree": 0, "disagree": 0, "too_close_to_tell": 3}}, "TASK against r²SCAN": {"on_each_member's_sign": {"agree": 0, "disagree": 0, "too_close_to_tell": 3}, "on_each_pair's_order": {"agree": 0, "disagree": 0, "too_close_to_tell": 3}, "mean_difference": 0.0, "mean_absolute_difference_as_percent_of_the_mean_size": null, "mean_absolute_difference_in_changes_between_members_as_percent_of_their_mean_size": null}, "LAK against r²SCAN": {"on_each_member's_sign": {"agree": 0, "disagree": 0, "too_close_to_tell": 3}, "on_each_pair's_order": {"agree": 0, "disagree": 0, "too_close_to_tell": 3}, "mean_difference": 0.0, "mean_absolute_difference_as_percent_of_the_mean_size": null, "mean_absolute_difference_in_changes_between_members_as_percent_of_their_mean_size": null}, "HSE06 against r²SCAN": {"on_each_member's_sign": {"agree": 0, "disagree": 0, "too_close_to_tell": 2}, "on_each_pair's_order": {"agree": 0, "disagree": 0, "too_close_to_tell": 1}, "mean_difference": -1.5, "mean_absolute_difference_as_percent_of_the_mean_size": null, "mean_absolute_difference_in_changes_between_members_as_percent_of_their_mean_size": null}}}, {"quantity": "the rise of the vertical absorption edge with electrons, at the undoped lattice, in eV", "methods_and_checks": ["Plane-wave PAW calculations in VASP 6.6.1 (our patched build) of ordered supercells with the undoped lattice, on r²SCAN's structures (with rVV10 in a layered host), with no spin–orbit coupling. Our own script unfolds their bands onto the host's. None of these functionals has the carriers' dynamical screening, which narrows a real doped crystal's gap, and only the hybrid has part of their exchange. The rise of the absorption edge, or of the Fermi level over the valence edge, missed our check: for 10 donors in oxides and GaN, HSE06's was always above the measured one, by a median of 0.24 eV, or 82%, and the meta-GGAs' by 0.23 to 0.29 eV. It had the right order in 39 of the 41 pairs of one lab's samples that differ by over 0.05 eV."], "members": [{"member": "1.39% of the N sites (4.5×10²⁰ cm⁻³)", "note": "In r²SCAN a band edge isn't well defined.", "r²SCAN": 1.324, "TASK": 1.237, "LAK": 1.241}, {"member": "2.78% of the N sites (8.9×10²⁰ cm⁻³)", "note": "In r²SCAN a band edge isn't well defined.", "HSE06": 1.62, "r²SCAN": 1.669, "TASK": 1.606, "LAK": 1.591}, {"member": "6.25% of the N sites (2.0×10²¹ cm⁻³)", "note": "In r²SCAN a band edge isn't well defined.", "HSE06": 2.101, "r²SCAN": 2.126, "TASK": 2.093, "LAK": 2.057}], "agreement": {"margin": 0.03, "all methods": {"on_each_member's_sign": {"agree": 3, "disagree": 0}, "on_each_pair's_order": {"agree": 3, "disagree": 0}}, "TASK against r²SCAN": {"on_each_member's_sign": {"agree": 3, "disagree": 0}, "on_each_pair's_order": {"agree": 3, "disagree": 0}, "mean_difference": -0.061, "mean_absolute_difference_as_percent_of_the_mean_size": 3.6, "mean_absolute_difference_in_changes_between_members_as_percent_of_their_mean_size": 6.7}, "LAK against r²SCAN": {"on_each_member's_sign": {"agree": 3, "disagree": 0}, "on_each_pair's_order": {"agree": 3, "disagree": 0}, "mean_difference": -0.0767, "mean_absolute_difference_as_percent_of_the_mean_size": 4.5, "mean_absolute_difference_in_changes_between_members_as_percent_of_their_mean_size": 1.7}, "HSE06 against r²SCAN": {"on_each_member's_sign": {"agree": 2, "disagree": 0}, "on_each_pair's_order": {"agree": 1, "disagree": 0}, "mean_difference": -0.037, "mean_absolute_difference_as_percent_of_the_mean_size": 1.9, "mean_absolute_difference_in_changes_between_members_as_percent_of_their_mean_size": 5.3}}}, {"quantity": "the lattice's mean linear strain over the dopants' density, in Å³", "methods_and_checks": ["r²SCAN in VASP 6.6.1 (our patched build): the stress of an ordered supercell, relaxed at the undoped lattice, over the host's stiffness. Against measured lattices, for 17 dopants in Si, Ge, diamond, GaAs, GaSb and two oxides, the median error in the strain over the dopants' density was 0.25 Å³, or 9%, with every sign right, which passed our check. In those oxides, Nb's in SrTiO₃ was 1% too large, and Sn's in In₂O₃ 37% too small. It has no layered host."], "members": [{"member": "1.39% of the N sites (4.5×10²⁰ cm⁻³)", "note": "In r²SCAN a band edge isn't well defined.", "r²SCAN": 1.17}, {"member": "2.78% of the N sites (8.9×10²⁰ cm⁻³)", "note": "In r²SCAN a band edge isn't well defined.", "r²SCAN": 1.11}, {"member": "6.25% of the N sites (2.0×10²¹ cm⁻³)", "note": "In r²SCAN a band edge isn't well defined.", "r²SCAN": 1.07}]}]}